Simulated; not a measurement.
{"formula": "AgInTeS4", "space_group": "Imma", "property": "spin–orbit splittings at the band edges", "method": {"name": "r²SCAN with spin–orbit coupling", "program": "dft", "known_error": "In our tests on 11 semiconductors with no atom heavier than tellurium, r²SCAN's split-off energies were typically 5% under the measured ones (in Carrier and Wei, arXiv:cond-mat/0403409), while its gaps are usually too narrow, and its spin splittings have had only one test against measurement (Sakano et al., arXiv:1205.3005)."}, "notes": ["The bands, and so the gap, were made self-consistent with spin–orbit coupling, with no atom moved.", "The crystal has an inversion, which with time reversal keeps every level twofold, so no band's spins are split.", "Coordinates of k are in the reciprocal axes of the conventional cell.", "The remaining notes are on the crystal's structure and ground state.", "r²SCAN puts Cu's and Ag's filled d levels too high, so such a compound's gap is typically 0.6 to 1.1 eV too narrow, and can close."], "structure": {"cell": {"a": 7.687, "b": 7.766, "c": 11.108}, "sites": [["Ag", "4e", 0, 0.25, 0.6361], ["In", "4c", 0.25, 0.25, 0.25], ["Te", "4a", 0, 0, 0], ["S", "8h", 0, 0.0213, 0.2416], ["S", "8i", 0.2429, 0.25, 0.0088]], "relaxed_in": "r²SCAN", "starting_structure": "a calculated one from the Alexandria database"}, "values": {"r²SCAN_gap_without_the_coupling_eV": 0.86, "r²SCAN_gap_with_the_coupling_eV": 0.82, "valence_top_at": "near k = (0.64, 0.31, 0.02)", "conduction_bottom_at": "zone-boundary point k = (0.5, 0, 0.5)", "valence_spin_splitting_meV": 0, "valence_spin_splitting_coefficient_α_eV_Å": 0, "conduction_spin_splitting_meV": 0, "conduction_spin_splitting_coefficient_α_eV_Å": 0}, "ground_state": {"method": "r²SCAN", "program": "dft", "energy_above_hull_meV_per_atom": 35, "magnetic_order": "none"}, "notes_on_the_results": {"notes": ["Without the coupling, neither edge is a threefold level that lies clear of the other bands, so no split-off energy is given."]}, "run_times": {"this_property": ["r²SCAN+SOC single point with band energies (14 atoms, 48 k-points, with a search for the band edges over many further k-points): 22 s on 16 vCPUs (AMD EPYC)."]}}